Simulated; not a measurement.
{"formula": "TlMnRhSe3", "space_group": "Cmcm", "property": "electric field gradients and quadrupole couplings", "method": {"name": "r²SCAN", "program": "dft", "known_error": "In our tests on 74 crystals, none a known magnet or with a U, 83 quadrupole couplings lay typically 10% from the measured ones, but small ones can be far off, and in four salts with nearly degenerate d orbitals Fe's Mössbauer splittings were mostly 1.6 to 3 times too large."}, "notes": ["The gradients are for atoms at rest. Vzz is the tensor's principal value of largest size. A coupling is the size of eQVzz/h, for the isotope's tabulated quadrupole moment Q (Stone, IAEA, INDC(NDS)-0833, 2021). A site's number counts its element's sites in the structure's order.", "Spin–orbit coupling is left out, which can move the gradients at and beside Tl. In our tests it moved some heavy elements' by next to nothing, and Bi's in Bi₂Se₃ by over half.", "We haven't compared a gradient at Tl with measurement, so the known error doesn't cover it.", "The gradients are those of the magnetic state, whose order, uneven filling of the orbitals or slight distortion can give a site a gradient or an asymmetry that the structure's symmetry forbids. Where it makes a site's atoms differ, the largest is given. An NQR line leaves out the hyperfine field of that order, which would split it.", "The remaining notes are on the crystal's structure and ground state.", "r²SCAN can choose the wrong magnetic order, or give one to a crystal that really has none."], "caution": "The crystal's structure or ground state is in some doubt; see the notes after the results.", "values": {"sites": {"Tl": {"Vzz_1e21_V_per_m2": -6.78, "asymmetry": 0.75}, "Mn": {"Vzz_1e21_V_per_m2": -1.88, "asymmetry": 0.63, "Vzz_axis": "along c", "isotope": "55Mn", "quadrupole_coupling_size_MHz": 15.0, "highest_NQR_line_MHz": 4.22}, "Rh": {"Vzz_1e21_V_per_m2": 1.87, "asymmetry": 0.27}, "Se1": {"Vzz_1e21_V_per_m2": 24.4, "asymmetry": 0.42}, "Se2": {"Vzz_1e21_V_per_m2": -16.7, "asymmetry": 0.3}}}, "structure": {"cell": {"a": 3.851, "b": 14.52, "c": 9.814}, "sites": [["Tl", "4c", 0, 0.2434, 0.25], ["Mn", "4c", 0, 0.5351, 0.25], ["Rh", "4a", 0, 0, 0], ["Se", "4c", 0, 0.9319, 0.25], ["Se", "8f", 0, 0.3845, 0.5314]], "relaxed_in": "r²SCAN", "starting_structure": "a calculated one from the Open Quantum Materials Database"}, "ground_state": {"method": "r²SCAN", "program": "dft", "energy_above_hull_meV_per_atom": 77, "magnetic_order": "antiferromagnetic"}, "notes_on_the_results": {"notes": ["By Löwdin's projections, Mn's d orbitals hold 5.50 electrons, and dxy + dx²−y² − (dxz + dyz)/2 − dz² is −0.01, with z along the axis of Vzz. These counts move charge from anions to cations, so they compare only between sites with like neighbours, and to about 0.03 electron. A positive imbalance makes Vzz more positive, but uneven p orbitals, which aren't counted, often outweigh it.", "The remaining notes are on the crystal's structure and ground state.", "In its magnetic order, a distortion shifts atoms by up to 0.01 Å, which is averaged out in the structure that is given.", "The ground state's band edges weren't searched for again with spin–orbit coupling, so its gap with that may be too wide.", "Calculated moments can open a gap as narrow as this crystal's in one that is really a metal, as r²SCAN's do in TaSe₂, though a real gap may also be wider."]}, "run_times": {"this_property": ["r²SCAN single point with electric field gradients, 2 runs (24 atoms, spin-polarised): 69 s (168 k-points) and 3.5 min (350 k-points) on 16 vCPUs.", "r²SCAN single point (24 atoms, 168 k-points, spin-polarised): 2.7 min on 16 vCPUs (Intel Xeon).", "Together these used 2.0 vCPU-hours."]}}